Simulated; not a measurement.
{"series": "The I2 stacking fault on (0 0 0 1) in hcp Ru(1−x)Ta(x)", "what_changes": "the composition", "about": "These values are gathered from the members' own records, and the series may have further members that aren't given here. A pair of members is compared in the methods that have both. The methods disagree on it if two put it in opposite orders, each by more than any stated margin, and it's otherwise too close to tell if one is within that margin. Signs are counted likewise. A percentage is null where the mean size is within the margin. Agreement between methods doesn't show that they're right.", "quantities": [{"quantity": "the fault's energy, in mJ/m²", "methods_and_checks": ["r²SCAN relaxed a member in the DFT code, with plane waves and PAW, and any other functional is a single point on that structure, scaled to its own volume but for HSE06 and TASK. The changes from the pure host missed their check against six measured alloys, of Cu, Ag, Ni and Ge. All fell, as measured, but five fell too far, and the median error was 91% (19 mJ/m²). In Cu that can take the energy below zero, where the measured ones stay positive. The one semiconductor was GeSi, whose measured change is within its own error. Real alloys needn't be random."], "members": [{"member": "x = 0", "r2SCAN": 663.0, "PBEsol": 651.0, "RPBE": 582.0}, {"member": "x = 0.083", "note": "Its 3 quasirandom cells span 6.9 mJ/m².", "r2SCAN": 519.0, "PBEsol": 514.0, "RPBE": 457.0}, {"member": "x = 0.167", "note": "Its 3 quasirandom cells span 31.7 mJ/m².", "r2SCAN": 358.0, "PBEsol": 357.0, "RPBE": 318.0}], "agreement": {"margin": 3.0, "all methods": {"on_each_member's_sign": {"agree": 3, "disagree": 0}, "on_each_pair's_order": {"agree": 3, "disagree": 0}}, "PBEsol against r2SCAN": {"on_each_member's_sign": {"agree": 3, "disagree": 0}, "on_each_pair's_order": {"agree": 3, "disagree": 0}, "mean_difference": -6.0, "mean_absolute_difference_as_percent_of_the_mean_size": 1.2, "mean_absolute_difference_in_changes_between_members_as_percent_of_their_mean_size": 3.6}, "RPBE against r2SCAN": {"on_each_member's_sign": {"agree": 3, "disagree": 0}, "on_each_pair's_order": {"agree": 3, "disagree": 0}, "mean_difference": -61.0, "mean_absolute_difference_as_percent_of_the_mean_size": 11.9, "mean_absolute_difference_in_changes_between_members_as_percent_of_their_mean_size": 13.4}}}]}